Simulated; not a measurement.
{"formula": "La2O2(SO4)", "space_group": "C2/c", "property": "point defect", "of": {"defect": "O vacancy", "site": ["O", "8f", 0.2473, 0.4869, 0.6236]}, "method": {"name": "r²SCAN supercell at one k-point, searched from several starting structures in PBEsol, corrected for its size, and set against HSE06's band edges", "program": "VASP 6.6.1, with our DFT code for the band edges and the permittivity, and pydefect 0.10.1 for the correction", "known_error": "Seven anion vacancies' levels were 0.6 eV from measured ones on average; formation energies were 0.5 eV off for Schottky and Frenkel pairs, nearly all in halides, and a like calculation of neutral oxygen vacancies was 0.8 eV off."}, "notes": ["The remaining notes are on the crystal's structure and ground state.", "The gap in r²SCAN is typically 20 to 30% too narrow, by our tests."], "caution": "Some of these results are doubtful; see the notes after them.", "structure": {"cell": {"a": 14.409, "b": 4.288, "c": 8.389, "beta": 107.05}, "sites": [["La", "8f", 0.1673, 0.0057, 0.0836], ["S", "4e", 0, 0.442, 0.25], ["O", "8f", 0.001, 0.2387, 0.3941], ["O", "8f", 0.0888, 0.3657, 0.7931], ["O", "8f", 0.2473, 0.4869, 0.6236]], "relaxed_in": "r²SCAN", "starting_structure": "a calculated one from the Materials Project"}, "values": {"stable_charges": null, "transition_levels": null, "formation_energy_with_fermi_level_at_valence_band_top_eV": null, "formation_energy_with_fermi_level_in_mid_gap_eV": null}, "ground_state": {"method": "r²SCAN", "program": "our DFT code", "energy_above_hull_meV_per_atom": 0, "magnetic_order": "none"}, "notes_on_the_results": {"notes": ["Charges from +2 to −4 were calculated, in a supercell of 72 atoms whose images lie 9.6 Å apart. There, at one mean-value k-point, away from Γ, VASP relaxed 22 defect structures with PBEsol, and then, with r²SCAN, the best at each charge that the defect held. A relaxation stops, often at its first step in the second functional, once it is predicted to gain under 4 meV more in the first or 8 meV in the second, and that gain is counted. One that runs out of steps may have up to 50 meV left. The size correction (after Kumagai and Oba) uses a static permittivity of 10.3 to 17.3 by axis. Of three sites it is on the one that is lowest at a charge of +2, by 2.38 and 2.45 eV in PBEsol. Its other charges were started only there, and on another site its levels may differ.", "The band edges are HSE06's, by our DFT code, 6.8 eV apart. Aligned by the mean electrostatic potential, HSE06's valence-band top lies 0.68 eV below r²SCAN's, and its conduction-band bottom 0.79 eV above r²SCAN's, whose gap is 5.33 eV with the supercell's settings. Unless it is said below, a deep level stays put while those edges move, so its depth changes by that edge's shift.", "The defect's levels aren't settled, since at a charge of −2 the whole cell rearranged. Started from the same rearrangement, the perfect supercell gains nothing that matters in PBEsol, so the rearrangement is the defect's own, and reaches too far for this cell.", "The study goes on without counting those runs of the defect, so none of the numbers below is settled. As the Fermi level rises through the gap, the defect's charge goes from +2 to 0, then −3. (+2/0) lies 2.02 eV above the valence-band top and 4.77 eV below the conduction-band bottom. It takes more than one electron at once (negative U), and there the charge +1 lies 1.45 eV higher. (0/−3) lies 5.26 eV above the valence-band top and 1.54 eV below the conduction-band bottom. It takes more than one electron at once (negative U), and there the charge −1 lies 0.50 eV higher and −2 lies 2.75 eV higher.", "At a charge of +2, its 4 nearest La (at first 2.38 to 2.44 Å away) move about 0.25 Å outwards, and its nearest O (at first 2.78 Å away) moves about 0.15 Å inwards. At a charge of 0, one O atom nearby moves 2.7 Å, into the empty site (so that the vacancy is then on that atom's site), and then has 4 La at 2.39 to 2.46 Å. At a charge of −3, with one unpaired electron and 52% of the atoms' spin on three La, one O atom nearby moves 2.7 Å, into the empty site (so that the vacancy is then on that atom's site), and then has 4 La at 2.36 to 2.49 Å.", "Formation energy, not settled: 0.63 eV with the Fermi level in mid-gap (−3.42 eV at the valence-band top and −3.98 eV at the conduction-band bottom), under the conditions of growth that favour the defect most, with a chemical potential, counted from the element at 0 K, of −2.33 eV for O, in equilibrium with solid La₂O₂S from the Materials Project. Under the conditions that favour it least, it costs 1.23 eV more. Where the energy is below zero, the defect would form until it had moved the Fermi level.", "At a charge of −2 at least one starting structure didn't settle, or rearranged the whole cell, and is left out. Much of the conduction-band bottom lies on La, whose 4f levels r²SCAN misplaces, so the defect's levels are less sure than usual. At a charge of −3 the defect has more electrons than its kind usually holds. The extra electrons may be trapped on the host's atoms beside it, and no run shows whether they would be lower if trapped far away.", "These further numbers aren't settled. Another state at a charge of −2 isn't counted, since the whole cell rearranged. If it is counted, then by r²SCAN's own states, at +2, +1, 0, −1, −2, −3 and −4, (0/−2) lies 2.00 eV below the conduction-band bottom, and (−2/−3) lies 0.61 eV below the conduction-band bottom.", "At a charge of 0 and −3 the vacancy has moved from the site that is named to a neighbouring one, which may be of another kind. Only the nearest neighbours are listed, so longer bonds may be left out."]}, "run_times": {"this_property": ["Our DFT code, r²SCAN single point (18 atoms, 36 k-points): 9 s on 4 vCPUs (AMD EPYC).", "Our DFT code, HSE06 single point with band energies (18 atoms, 30 k-points, bands at 3 k-points): 90 s on 16 vCPUs (AMD EPYC).", "Our DFT code, r²SCAN single point with band energies (18 atoms, 80 k-points, bands at 4 k-points): 16 s on 4 vCPUs (AMD EPYC).", "Our DFT code, r²SCAN DFPT Γ-point phonons, permittivity and Born charges with their ground state (18 atoms, 36 k-points, further k-points of its own for the field's response): 34 s on 16 vCPUs (AMD EPYC).", "pydefect, finite-size charge corrections, 27 runs: 2 to 5 s each on 4 vCPUs, summing to 77 s.", "Its runs, timed or not, include those on the perfect crystal, and any on an element, but not those behind its hull of competing phases."]}}